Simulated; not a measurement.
{"formula": "Rb2PbBr4", "space_group": "Pbam", "property": "refractive index and optical absorption", "method": {"name": "r²SCAN with spin–orbit coupling, by independent particles, with the shift that would give HSE06's gap without the coupling, and without excitons, local fields or phonons", "program": "dft", "known_error": "In our tests it missed 15 measured gaps of compounds of Tl, Pb or Bi by 0.4 eV on average, mostly too low, and eight refractive indices were 4% too high."}, "notes": ["Each transition is smeared by 0.1 eV, which limits how well an onset is placed.", "If this is a halide perovskite, its gap with the coupling is far too narrow: in our tests by 0.5 eV with germanium, and in static cubic cells by 1.1 to 2.1 with tin and 1.5 with lead.", "The remaining notes are on the crystal's structure and ground state.", "Without spin–orbit coupling, the gap in r²SCAN+rVV10 of a halide of Tl or Pb is typically about 10% too narrow.", "With spin–orbit coupling a gap in r²SCAN+rVV10 is usually too narrow, so it needn't be nearer the real one than the gap without."], "structure": {"cell": {"a": 8.509, "b": 13.34, "c": 4.679}, "sites": [["Rb", "4g", 0.0846, 0.3201, 0], ["Pb", "2b", 0, 0, 0.5], ["Br", "4g", 0.2224, 0.0537, 0], ["Br", "4h", 0.1355, 0.7939, 0.5]], "relaxed_in": "r²SCAN+rVV10", "starting_structure": "a calculated one from the Alexandria database"}, "values": {"refractive_index_at_long_wavelengths": 1.87, "electronic_permittivity": 3.51, "refractive_index_at_589_nm": 1.95, "refractive_index_at_589_nm_by_polarisation": {"along a": 1.91, "along b": 1.96, "along c": 1.97}, "birefringence_at_long_wavelengths": 0.046, "birefringence_at_589_nm": 0.058, "abbe_number": 15, "onset_of_direct_absorption_at_1_per_μm_eV": 3.49, "onset_above_band_gap_eV": 0.34, "onset_of_direct_absorption_at_10_per_μm_eV": 3.85, "direct_absorption_at_589_nm_per_μm": 0, "efficiency_of_an_ideal_solar_cell_0.5_μm_thick_by_direct_absorption_percent": 1.1}, "ground_state": {"method": "r²SCAN+rVV10", "program": "dft", "energy_above_hull_meV_per_atom": 11, "magnetic_order": "none"}, "notes_on_the_results": {"notes": ["Every transition is moved up by 0.48 eV, which without the coupling would make the least direct gap 4.11 eV, as in HSE06. The coupling narrows r²SCAN's least direct gap by 0.62 eV, to 3.02 eV, which the shift makes 3.49 eV. It narrows r²SCAN's band gap by 0.51 eV, and the same change turns the 3.66 eV in HSE06 into 3.15 eV.", "The polarisations' onsets lie close together: their spread, from where one reaches 1 per μm to where all do, is 0.02 eV.", "Up to 10 eV, the mean ε₂, smoothed by 0.1 eV, has peaks of 3.6 at 5.3 eV, 3.3 at 6.0 eV and 3.5 at 6.7 eV.", "Sunlight (AM1.5G) offers 1.2 mA/cm² above the band gap of 3.15 eV, of which a film 500 nm thick on a mirror, with no reflection at its front, absorbs 0.4 by direct transitions. With only the radiative loss of a perfect absorber with that gap, a film's efficiency would be 1.1%. With so indirect a gap a real film also absorbs with a phonon's help, as silicon does, and could be far more efficient.", "Without the coupling, by the same functional and shift, absorption would reach 1 per μm at 4.11 eV, which is 0.45 eV above its band gap of 3.66 eV; the spread between polarisations would be 0.52 eV; the index at 589 nm would be 1.90; the Abbe number would be 20.1; a film's efficiency would be 0.0%."]}, "run_times": {"this_property": ["r²SCAN single point, 2 runs (14 atoms): 11 s (24 k-points) and 18 s (72 k-points) on 4 vCPUs (Intel Xeon).", "r²SCAN single point with band energies, 3 runs (14 atoms, 24 k-points): from 15 s (bands at 30 k-points) to 19 s (bands at 54 k-points) on 16 vCPUs, summing to 51 s.", "r²SCAN single point with band energies (14 atoms, 24 k-points, bands at 8 k-points): 13 s on 4 vCPUs (Intel Xeon).", "HSE06 single point with band energies (14 atoms, 18 k-points, bands at 6 k-points): 18 s on 16 vCPUs (AMD EPYC).", "r²SCAN+SOC single point with band energies (14 atoms, 24 k-points, with a search for the band edges over many further k-points): 23 s on 16 vCPUs (Intel Xeon).", "r²SCAN+SOC single point with independent-particle optics (14 atoms, 30 k-points, 810-point k-mesh for the optics, 300 bands): 14 min on 16 vCPUs (Intel Xeon).", "r²SCAN single point with independent-particle optics (14 atoms, 30 k-points, 810-point k-mesh for the optics, 150 bands): 98 s on 16 vCPUs (Intel Xeon).", "r²SCAN single point with independent-particle optics (14 atoms, 36 k-points, 18-point k-mesh for the optics, 150 bands, k·p interpolation between the k-points): 87 s on 4 vCPUs (Intel Xeon).", "Together these used 4.8 vCPU-hours."]}}